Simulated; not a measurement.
{"formula": "RbSmP4O12", "space_group": "C2/c", "property": "electronic permittivity and Born charges", "method": {"name": "HSE06 perturbation theory, with the ions held, on the structure from r²SCAN", "program": "our DFT code", "known_error": "In our tests of HSE06 on 19 crystals without moments, the electronic permittivity was typically 2% from the measured one, and at worst 35% too low, but no tested crystal had 4f in the core."}, "notes": ["The indices and the reflectance, at normal incidence, hold well below the gap and above the vibrations, and the polarisability is by Clausius and Mossotti's relation. A single permittivity is a mean over directions, and the single index and the reflectance follow from the mean electronic permittivity. The principal indices are listed lowest first, and the birefringence is their spread.", "Tensors have x along a and y in the plane of a and b, and a Born tensor is that of the atom at its site's listed position, with a row for each direction of the field. An element's sites are numbered in the structure's order.", "The structure's stability wasn't tested in HSE06.", "The remaining notes are on the crystal's structure and ground state.", "Sm is calculated as trivalent, with its 4f electrons held in the core, so their moment and levels are left out. Its PAW file is pslibrary's, regenerated with an added f projector that was set by agreement with VASP.", "Sm's empty 4f level may really lie below the conduction band, and narrow the gap.", "The gap in r²SCAN is usually too narrow, unless a real 4f level lies inside it."], "values": {"electronic_permittivity": 2.53, "refractive_index": 1.59, "principal_refractive_indices": [1.59, 1.59, 1.592], "birefringence": 0.003, "reflectance_below_the_gap": 0.052, "electronic_polarisability_Å3_per_formula_unit": 20.0, "electronic_permittivity_tensor": [[2.53, 0, 0], [0, 2.53, 0], [0, 0, 2.53]], "born_charges_e": [{"site": "Rb", "mean": 1.28, "tensor": [[1.23, 0, 0.02], [0, 1.38, 0], [0, 0, 1.24]]}, {"site": "Sm", "mean": 4.17, "tensor": [[4.15, 0, 0.39], [0, 3.88, 0], [-0.12, 0, 4.47]]}, {"site": "P1", "mean": 3.62, "tensor": [[3.65, -0.06, -0.25], [-0.24, 3.93, 0.27], [0.36, 0.2, 3.27]]}, {"site": "P2", "mean": 3.62, "tensor": [[3.89, 0.32, -0.15], [-0.21, 3.56, 0.32], [-0.25, 0.19, 3.42]]}, {"site": "O1", "mean": -1.66, "tensor": [[-1.23, -0.07, -0.01], [-0.03, -2.01, 0.92], [-0.08, 0.78, -1.72]]}, {"site": "O2", "mean": -1.69, "tensor": [[-1.59, -0.92, 0.14], [-0.96, -2.38, 0.33], [0.06, 0.29, -1.09]]}, {"site": "O3", "mean": -1.82, "tensor": [[-2.41, -1.11, 0.49], [-1.05, -1.97, 0.18], [0.32, 0.13, -1.06]]}, {"site": "O4", "mean": -1.62, "tensor": [[-1.32, -0.2, -0.55], [-0.09, -1.38, -0.44], [-0.34, -0.41, -2.16]]}, {"site": "O5", "mean": -1.59, "tensor": [[-1.73, 0, -0.62], [0.11, -1.25, 0.09], [-0.68, -0.04, -1.79]]}, {"site": "O6", "mean": -1.6, "tensor": [[-1.95, 0.27, 0.74], [0.33, -1.13, -0.26], [0.68, -0.24, -1.71]]}]}, "structure": {"cell": {"a": 7.867, "b": 12.746, "c": 10.599, "beta": 111.23}, "sites": [["Rb", "4e", 0, 0.1869, 0.25], ["Sm", "4e", 0, 0.8784, 0.25], ["P", "8f", 0.0391, 0.3337, 0.9909], ["P", "8f", 0.2181, 0.4766, 0.4407], ["O", "8f", 0.0608, 0.2517, 0.6087], ["O", "8f", 0.0668, 0.4322, 0.908], ["O", "8f", 0.1009, 0.3741, 0.4405], ["O", "8f", 0.1454, 0.0072, 0.4203], ["O", "8f", 0.2081, 0.3045, 0.1057], ["O", "8f", 0.2236, 0.0337, 0.6767]], "relaxed_in": "r²SCAN", "starting_structure": "a measured one from the Crystallography Open Database"}, "ground_state": {"method": "r²SCAN", "program": "our DFT code", "energy_above_hull_meV_per_atom": 0, "magnetic_order_without_4f_moments": "none"}, "run_times": {"this_property": ["Our DFT code, HSE06 single point (36 atoms, 9 k-points): 2.2 min on 16 vCPUs (Intel Xeon).", "Our DFT code, HSE06 DFPT permittivity and Born charges with their ground state (36 atoms, 9 k-points): 6.3 min on 32 vCPUs (Intel Xeon).", "Together these used 3.9 vCPU-hours."]}}